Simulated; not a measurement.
{"series": "Ir(Me-amd)* + H* → Ir* + HMe-amd* (HMe-amd is N,N'-dimethylacetamidine, C4H10N2) (Me-amd is N,N'-dimethylacetamidinate, C4H9N2), on the clean faces of conductors", "what_changes": "the face", "about": "These values are gathered from the members' own records, and the series may have further members that aren't given here. A pair of members is compared in the methods that have both. The methods disagree on it if two put it in opposite orders, each by more than any stated margin, and it's otherwise too close to tell if one is within that margin. Signs are counted likewise. A percentage is null where the mean size is within the margin. Agreement between methods doesn't show that they're right.", "quantities": [{"quantity": "the reaction's energy, in eV", "methods_and_checks": ["Plane-wave PAW DFT. rev-vdW-DF2 made the structures and vibrations, from starts that learned potentials proposed, and r²SCAN+rVV10, optB88-vdW and RPBE are single points on those structures. optB88-vdW is close kin to rev-vdW-DF2, so their agreement shows little, and RPBE has no dispersion, so it binds large fragments too weakly. A star marks what is adsorbed. Each fragment is alone in its cell on a clean face, where a film that grows is crowded and rough. Energies are electronic, with no zero-point energy unless they say so. Against 9 binding energies of H, O and small molecules on Ru, Rh and Ir, derived from measurements, the mean absolute error was 0.33 eV (29% of the mean size) in rev-vdW-DF2, 0.49 (43%) in r²SCAN+rVV10, 0.33 (29%) in optB88-vdW and 0.29 (25%) in RPBE. In rev-vdW-DF2, all of them were too strong. RPBE's error is mostly that of NH₃ and two alkanes, which it binds too weakly or not at all. In rev-vdW-DF2, 7 differences between them of over 0.2 eV (0.61 on average) were 25% off, and 100% had the right sign. So rev-vdW-DF2 missed our pass mark (0.2 eV and 25%, with differences under 50% off and 85% right in sign). Trends between faces are barely tested. No measured case had a halogen, a precursor or a large ligand, or was on Mo or a compound. In all 26 whole reactions that were checked against tabulated enthalpies (of metal halides, carbonyls and RuO₄), all four methods put the way from the gaseous precursor to the film too far uphill, by a mean 1.6 to 1.9 eV a molecule (47% to 57% of the mean size). Their spread doesn't show this error, and how it's shared among the steps is unknown."], "members": [{"member": "Ir(111)", "rev-vdW-DF2": 0.4, "r²SCAN+rVV10": 0.39, "optB88-vdW": 0.48, "RPBE": 1.26}, {"member": "IrAl(110)", "rev-vdW-DF2": 0.6, "r²SCAN+rVV10": 0.72, "optB88-vdW": 0.56, "RPBE": 1.28}, {"member": "IrSi(011)", "rev-vdW-DF2": 0.59, "r²SCAN+rVV10": 0.8, "optB88-vdW": 0.49, "RPBE": 0.36}], "agreement": {"margin": 0.05, "all methods but RPBE": {"on_each_member's_sign": {"agree": 3, "disagree": 0}, "on_each_pair's_order": {"agree": 1, "disagree": 1, "too_close_to_tell": 1}}, "all methods": {"on_each_member's_sign": {"agree": 3, "disagree": 0}, "on_each_pair's_order": {"agree": 0, "disagree": 2, "too_close_to_tell": 1}}, "r²SCAN+rVV10 against rev-vdW-DF2": {"on_each_member's_sign": {"agree": 3, "disagree": 0}, "on_each_pair's_order": {"agree": 2, "disagree": 0, "too_close_to_tell": 1}, "mean_difference": 0.107, "mean_absolute_difference_as_percent_of_the_mean_size": 21.4, "mean_absolute_difference_in_changes_between_members_as_percent_of_their_mean_size": 110.0}, "optB88-vdW against rev-vdW-DF2": {"on_each_member's_sign": {"agree": 3, "disagree": 0}, "on_each_pair's_order": {"agree": 1, "disagree": 0, "too_close_to_tell": 2}, "mean_difference": -0.02, "mean_absolute_difference_as_percent_of_the_mean_size": 13.8, "mean_absolute_difference_in_changes_between_members_as_percent_of_their_mean_size": 90.0}, "RPBE against rev-vdW-DF2": {"on_each_member's_sign": {"agree": 3, "disagree": 0}, "on_each_pair's_order": {"agree": 0, "disagree": 1, "too_close_to_tell": 2}, "mean_difference": 0.437, "mean_absolute_difference_as_percent_of_the_mean_size": 111.3, "mean_absolute_difference_in_changes_between_members_as_percent_of_their_mean_size": 545.0}}}, {"quantity": "the barrier, as the rise from the reactants to the highest of them, the top and the products, in eV", "methods_and_checks": ["Plane-wave PAW DFT. rev-vdW-DF2 made the structures and vibrations, from starts that learned potentials proposed, and r²SCAN+rVV10, optB88-vdW and RPBE are single points on those structures. optB88-vdW is close kin to rev-vdW-DF2, so their agreement shows little, and RPBE has no dispersion, so it binds large fragments too weakly. A star marks what is adsorbed. Each fragment is alone in its cell on a clean face, where a film that grows is crowded and rough. Energies are electronic, with no zero-point energy unless they say so. Against 15 barriers of small molecules on Ru, Rh, Ir and NiAl, derived from measurements (three are those of functionals that match molecular beams, one of them RPBE), the mean absolute error was 0.41 eV (46% of the mean size) in rev-vdW-DF2, 0.50 (55%) in r²SCAN+rVV10, 0.35 (39%) in optB88-vdW and 0.16 (18%) in RPBE. On average rev-vdW-DF2 put the 7 from the gas 0.56 eV (77%) too low, the 5 splittings on the surface 0.29 eV (31%) too low and the 3 recombinations 0.28 eV (22%) too high. In rev-vdW-DF2, 29 differences between them of over 0.2 eV (0.87 on average) were 58% off, and 86% had the right sign. So rev-vdW-DF2 missed our pass mark (0.2 eV and 25%, with differences under 50% off and 85% right in sign). RPBE met it. Trends between faces are barely tested. No measured case had a halogen, a precursor or a large ligand, or was on Mo or a silicide. In all 26 whole reactions that were checked against tabulated enthalpies (of metal halides, carbonyls and RuO₄), all four methods put the way from the gaseous precursor to the film too far uphill, by a mean 1.6 to 1.9 eV a molecule (47% to 57% of the mean size). Their spread doesn't show this error, and how it's shared among the steps is unknown."], "members": [{"member": "Ir(111)", "rev-vdW-DF2": 1.22, "r²SCAN+rVV10": 1.28, "optB88-vdW": 1.18, "RPBE": 1.9}, {"member": "IrAl(110)", "rev-vdW-DF2": 1.33, "r²SCAN+rVV10": 1.51, "optB88-vdW": 1.24, "RPBE": 1.69}, {"member": "IrSi(011)", "note": "The minimum just before the top, with the reactants side by side, lies 0.17 eV below them apart, so the barrier from there is that much higher.", "rev-vdW-DF2": 1.06, "r²SCAN+rVV10": 1.28, "optB88-vdW": 1.0, "RPBE": 1.05}], "agreement": {"margin": 0.05, "all methods but RPBE": {"on_each_member's_sign": {"agree": 3, "disagree": 0}, "on_each_pair's_order": {"agree": 2, "disagree": 0, "too_close_to_tell": 1}}, "all methods": {"on_each_member's_sign": {"agree": 3, "disagree": 0}, "on_each_pair's_order": {"agree": 1, "disagree": 1, "too_close_to_tell": 1}}, "r²SCAN+rVV10 against rev-vdW-DF2": {"on_each_member's_sign": {"agree": 3, "disagree": 0}, "on_each_pair's_order": {"agree": 2, "disagree": 0, "too_close_to_tell": 1}, "mean_difference": 0.153, "mean_absolute_difference_as_percent_of_the_mean_size": 12.7, "mean_absolute_difference_in_changes_between_members_as_percent_of_their_mean_size": 59.3}, "optB88-vdW against rev-vdW-DF2": {"on_each_member's_sign": {"agree": 3, "disagree": 0}, "on_each_pair's_order": {"agree": 3, "disagree": 0}, "mean_difference": -0.0633, "mean_absolute_difference_as_percent_of_the_mean_size": 5.3, "mean_absolute_difference_in_changes_between_members_as_percent_of_their_mean_size": 18.5}, "RPBE against rev-vdW-DF2": {"on_each_member's_sign": {"agree": 3, "disagree": 0}, "on_each_pair's_order": {"agree": 2, "disagree": 1}, "mean_difference": 0.343, "mean_absolute_difference_as_percent_of_the_mean_size": 29.1, "mean_absolute_difference_in_changes_between_members_as_percent_of_their_mean_size": 255.6}}}]}